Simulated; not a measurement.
{"formula": "Ca2AgNpO6", "space_group": "C2/m", "property": "refractive index and optical absorption", "method": {"name": "r²SCAN by independent particles, moved to HSE06's gap, without excitons, local fields, phonons or spin–orbit coupling", "program": "dft", "known_error": "We have no test on magnets, and in our tests on 54 other crystals with direct gaps over 1.2 eV, it missed the refractive index measured below the gap by 3% on average."}, "notes": ["Spin–orbit coupling, which is left out, splits a partly filled f shell, and may change the gap and this spectrum markedly.", "The onsets share the error of HSE06's gap. We have no test on such magnets, and in our tests on four magnetic dioxides of actinides HSE06 missed the measured gap by 0.3 eV on average.", "The remaining notes are on the crystal's structure and ground state.", "A partly filled 5f shell has several states in r²SCAN, and a calculation can end in one that is up to 0.1 eV per atom above the lowest, with another gap and another ranking of the magnetic orders.", "The ground state's moments on neptunium are the spins alone, without the orbital moments that spin–orbit coupling brings. The real moments on neptunium, and their order, may be quite different, or they may vanish.", "r²SCAN puts the filled 5f levels of neptunium too high and the empty ones too low, so the real gap may be much wider than r²SCAN's, as it was by 1.5 to 2 eV in our tests of three dioxides.", "r²SCAN can choose the wrong magnetic order, or give one to a crystal that really has none."], "caution": "Some of these results are doubtful; see the notes after them.", "values": {"refractive_index_at_long_wavelengths": 2.35, "electronic_permittivity": 5.54, "refractive_index_at_589_nm": 2.3, "refractive_index_at_589_nm_by_polarisation": {"at 9° from c": 2.81, "nearly perpendicular to the ac plane": 2.33, "perpendicular to the bc plane": 2.11}, "birefringence_at_long_wavelengths": 0.491, "birefringence_at_589_nm": 0.695, "abbe_number": null, "onset_of_direct_absorption_at_1_per_μm_eV": 1.88, "onset_above_band_gap_eV": 0.0, "onset_of_direct_absorption_at_10_per_μm_eV": 1.9, "direct_absorption_at_589_nm_per_μm": 54, "efficiency_of_an_ideal_solar_cell_0.5_μm_thick_by_direct_absorption_percent": 16.1}, "structure": {"cell": {"a": 10.747, "b": 5.675, "c": 5.515, "beta": 120.28}, "sites": [["Ag", "2a", 0, 0, 0], ["Ca", "4i", 0.2509, 0, 0.802], ["Np", "2d", 0, 0.5, 0.5], ["O", "4i", 0.3094, 0, 0.4581], ["O", "8j", 0.0854, 0.2502, 0.833]], "relaxed_in": "r²SCAN", "starting_structure": "a calculated one from the Alexandria database"}, "ground_state": {"method": "r²SCAN", "program": "dft", "energy_above_hull_meV_per_atom": 58, "magnetic_order": "antiferromagnetic"}, "notes_on_the_results": {"notes": ["Every transition is moved up by 1.26 eV, which makes the least direct gap 1.88 eV, as in HSE06. That is also its band gap.", "The transition across r²SCAN's least direct gap is weak: its Kane energy 2|p|²/m is 0.28 eV, as a mean over polarisations. No transition at that point up to 3.0 eV higher has a mean Kane energy of 1 eV. But absorption is strong just above that gap, so the transition across the least direct gap doesn't describe the edge.", "Some polarisation reaches 1 per μm at 1.88 eV, but from 2.37 to 3.01 eV none does, and only at 3.15 eV do they all. The first polarisation lies at 40° from c and the last at 16° from a, 83° apart. In between, the strongest absorption falls back to 0.00 per μm, at 2.54 eV.", "Up to 9 eV, the mean ε₂, smoothed by 0.1 eV, has peaks of 8.8 at 2.1 eV, 4.3 at 3.5 eV and 3.7 at 5.0 eV.", "Light of 589 nm lies above the direct gap, so the index there is the real part of a complex one, which we haven't tested and which can change fast with the wavelength. The mean index doesn't rise from 656 nm to 486, where it is 3.64 and 1.97, so it has no Abbe number.", "The mean indices, the absorption, its onsets and the efficiency are from n and k averaged over the three principal polarisations, whose permittivities are the eigenvalues of the complex tensor. The electronic permittivity is the mean of those eigenvalues in the static limit, and so needn't be the mean index squared. At 589 nm the three polarisations have indices of 1.41, 2.11 and 3.37, and coefficients 4πk/λ of 60, 0.58 and 101 per μm. The principal polarisations aren't all linear here, so their indices differ from those of linear ones, which give the birefringence. The onsets that are given for single polarisations are for linear ones, which needn't be these. Where the polarisations differ much, a real film or powder can be far from their mean, depending on its grains' size and orientation. Strong transitions at lower photon energies push at least one polarisation's ε₁ near or below zero there. Local fields and those transitions' lifetimes would move and weaken that resonance, so the values at this wavelength are only rough.", "Sunlight (AM1.5G) offers 17.4 mA/cm² above the band gap of 1.88 eV, of which a film 500 nm thick on a mirror, with no reflection at its front, absorbs 11.1. With only the radiative loss of a perfect absorber with that gap, a film's efficiency would be 16.1%. That is as uncertain as the absorption near the edge.", "At photon energies where a polarisation has a negative ε₁ and an ε₂ under 0.05, it reflects light and hardly absorbs it, so its k counts as zero in the absorption, the onsets and the efficiency.", "The shift exceeds the gap that it corrects, so the strength of the absorption near the edge is uncertain. Where that absorption is strong, the index is uncertain too, even at long wavelengths. In a magnet one shift for all transitions is crude, and those within an ion's own shell, which colour many such crystals, are missing. Its magnetic order, with its orbitals, has less symmetry than the given structure, and so adds to any difference between polarisations. Domains, or warmth, would average that part out. With Np, spin–orbit coupling could lower the edge by anything from almost nothing to about 1.2 eV, and no value from this spectrum is corrected for that. If p, d or f levels of Np form a band edge, spin–orbit coupling mixes them, which can brighten a weak or forbidden transition, though not one that parity forbids, and can shrink the spread between polarisations. r²SCAN misplaces the f levels of Np, so the transitions from or to them are unreliable."]}, "run_times": {"this_property": ["HSE06 single point with band energies, 2 runs (20 atoms, 24 k-points, bands at 7 k-points, spin-polarised): 7.8 to 8.7 min each on 16 vCPUs (Intel Xeon).", "PBEsol+U single point, 2 runs (20 atoms, 8 k-points, spin-polarised): 28 to 36 s each on 4 vCPUs (Intel Xeon).", "PBEsol+U search for the lowest filling of the orbitals (20 atoms, 8 k-points, spin-polarised, light settings): 70 s on 4 vCPUs (Intel Xeon).", "r²SCAN single point with independent-particle optics, 2 runs (20 atoms, 128 k-points, spin-polarised): 2.5 min (1 k-point for the optics, 71 empty bands) and 28 min (106 empty bands, k·p interpolation between the k-points) on 16 vCPUs (Intel Xeon).", "Together these used 13 vCPU-hours."]}}